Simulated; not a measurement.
{"material": "amorphous SiO₂/largely crystalline HfO₂ with an oxide layer of 75% Al and 25% Ga", "family": "dipole layers between amorphous silica and largely crystalline hafnia", "design": {"dopant": "Ga", "codopant": "Al", "share": 75}, "added_cations_1e14_per_cm2": {"Al": 5.44, "Ga": 1.81}, "method": "Learned potentials made this structure. NEP89 quenched the two films, and PET-MAD relaxed them, and then, with every mass set to 25 u, melted the middle of the stack at 5000 K, held it at 3200 K for 4.5 ps, cooled it to 1400 K in 9 ps and then to 100 K, and relaxed it. r²SCAN at 500 eV (PAW, Γ point, dipole correction) then relaxed it for up to 12 steps, towards 0.12 eV/Å. Atoms tagged 0 stayed where the potentials put them, and those tagged 2 moved as one body. The undoped stacks' and crystalline oxides' values were calculated beforehand in the DFT code, with the same PAW files. A threshold shift is the vacuum step of a blank, which is the same stack with a layer of HfO₂, less this stack's.", "check_against_measurements": "This method missed its check: for six elements, differences between mean shifts were 0.32 V off, where 0.25 was allowed and predicting no change gives 0.44. That supports a large change's direction, and not its size. The other quantities are unchecked. Measured with Al alone, in other stacks: +40 mV for each 10¹⁴/cm² (Suarez-Segovia et al., IEEE Electron Device Letters), and +0.12 V for 0.56 nm of its oxide (Zheng et al., IEEE Transactions on Electron Devices, 2022). No measured shift was compared for Ga.", "limits": "There is no silicon channel, gate metal or fixed charge, and the layer was put at the interface by hand. The potentials have no explicit long-range electrostatics. PET-MAD's energies favour large dipoles more than r²SCAN's do, so it probably exaggerates differences between layers. The slab's free faces can set its gap. The melt's height is fixed by an assumed volume for each oxide, which the added thickness mostly repeats.", "note": "This is one small glass. Its step scatters from glass to glass by 0.6 to 1.2 V, depending on the layer, so only the mean of many is a prediction. A state's shares are as the DFT code divides it among the atoms, and another division would give other shares.", "zero_of_the_shifts": "The blank only adds HfO₂ to HfO₂, which should shift nothing, yet its vacuum step lies 0.26 ± 0.05 V from that of the stack with no layer, for an unknown cause. So the zero of these shifts is unsure by about that much, and those from the blank were mostly more negative than the measured ones.", "threshold_shift_of_all_cells_V": {"mean": 0.193, "standard_error": 0.076, "cells": 128, "mean_from_the_stack_with_no_layer": 0.458}, "r2SCAN": {"vacuum_step_hafnia_less_silica_eV": -1.742, "slab_gap_eV": 3.734, "highest_filled_state_shares": {"O": 0.95, "Si": 0.01, "Hf": 0.0, "Al": 0.02, "Ga": 0.02}, "lowest_empty_state_shares": {"O": 0.4, "Si": 0.0, "Hf": 0.6, "Al": 0.0, "Ga": 0.0}, "threshold_shift_V": 0.452, "largest_force_left_eV_per_angstrom": 0.061, "dopants": {"Al": {"effective_coordination_number": 4.0, "oxygen_bond_angstrom": 1.786, "share_of_its_oxygens_on_Si": 0.38, "share_of_its_oxygens_on_Hf": 0.52}, "Ga": {"effective_coordination_number": 3.74, "oxygen_bond_angstrom": 1.847, "share_of_its_oxygens_on_Si": 0.29, "share_of_its_oxygens_on_Hf": 0.57}}, "Si_O_Si_bridges": 43, "oxygens_on_one_Si": 10, "O_O_bonds": 0}, "structure_from_the_learned_potentials": {"cell_angstrom": [10.5, 10.5, 28.0], "elements": "O O O Si O Si Si Si Si O O O Si O O Si O O Si O Si O O Si O Si O Si O Si O O O O O Si O O Si O Si O O O O O O Si O O O O O O O Si O Si Si Si Si O Si O O O O O Si O O O O Hf O Hf Hf O O O O O O O O O Hf Hf O O O Hf O Hf O O O O Hf O Hf O O O Hf O Hf Hf O O O O Hf Hf Hf O Hf Hf O Hf O O O Hf Hf Hf O O O Hf O Hf O O O O O O O O Hf O O O Al O Al O O O Al O Al Ga Ga O O O O Al O Al O O", "tags": "10100111100101111100001100001000111111010101001000010001111010110101010022122122122221112121112222212211211121221221111211112212122111212111122211111111111111111111", "positions_angstrom": [[3.141, 5.576, 9.654], [8.64, 5.703, 7.512], [2.113, 9.849, 9.289], [5.654, 4.928, 6.702], [6.681, 10.021, 8.811], [6.096, 0.968, 9.077], [9.313, 4.39, 13.823], [1.237, 6.172, 14.249], [1.741, 4.876, 9.221], [6.353, 4.644, 8.148], [8.553, 8.902, 7.393], [1.062, 2.13, 12.307], [1.719, 0.686, 8.492], [6.233, 2.703, 14.266], [6.488, 6.271, 11.37], [8.677, 1.012, 10.582], [4.759, 0.661, 9.961], [9.661, 2.277, 10.443], [2.967, 1.622, 5.923], [2.766, 3.223, 5.612], [8.082, 9.222, 8.891], [2.188, 3.916, 7.981], [7.664, 7.929, 9.776], [0.712, 2.552, 10.809], [8.873, 7.211, 5.364], [7.969, 4.474, 8.358], [9.904, 9.843, 5.352], [2.728, 4.519, 6.566], [8.78, 0.394, 12.05], [0.227, 0.651, 5.893], [0.451, 7.987, 6.734], [4.494, 1.259, 5.43], [6.061, 3.635, 11.719], [9.109, 10.253, 9.593], [8.035, 4.561, 9.973], [3.455, 7.129, 9.328], [1.549, 1.716, 9.709], [5.726, 9.001, 11.386], [8.563, 2.838, 5.97], [0.146, 10.424, 14.118], [8.208, 5.837, 5.941], [7.234, 1.619, 10.042], [2.876, 1.287, 7.518], [3.903, 3.251, 13.287], [8.455, 3.114, 7.584], [5.592, 3.574, 5.836], [2.082, 5.044, 15.166], [9.53, 8.482, 6.18], [0.432, 0.506, 7.509], [6.58, 5.996, 5.893], [1.726, 0.815, 5.231], [8.315, 4.622, 12.562], [4.114, 5.325, 6.827], [0.811, 6.047, 8.52], [7.326, 1.817, 5.555], [6.239, 7.648, 10.522], [2.759, 7.854, 10.616], [2.114, 9.319, 10.806], [4.896, 10.437, 11.408], [1.43, 6.865, 7.268], [5.385, 2.69, 12.898], [1.761, 5.754, 6.117], [7.201, 4.765, 11.394], [1.023, 4.117, 10.43], [8.563, 4.352, 5.285], [0.81, 9.397, 11.665], [5.712, 1.647, 7.669], [5.05, 7.409, 9.41], [5.797, 2.002, 6.098], [9.067, 8.112, 12.922], [2.737, 7.598, 7.898], [9.898, 2.016, 5.589], [8.299, 3.29, 20.955], [9.773, 10.289, 22.34], [9.739, 2.908, 14.222], [9.774, 3.289, 22.34], [1.935, 8.539, 21.237], [9.242, 6.73, 17.242], [0.568, 5.037, 22.708], [3.048, 6.789, 20.952], [1.724, 8.601, 19.052], [5.769, 6.791, 20.758], [8.627, 1.54, 22.768], [3.376, 5.039, 22.766], [8.297, 6.792, 20.956], [1.615, 3.335, 17.327], [5.529, 3.377, 18.704], [2.98, 8.59, 17.358], [0.568, 8.54, 22.711], [6.86, 8.535, 19.029], [5.768, 10.289, 20.759], [2.747, 1.544, 17.172], [3.937, 3.389, 16.158], [0.201, 6.749, 18.683], [0.522, 3.288, 20.752], [5.816, 1.538, 22.715], [3.05, 3.289, 20.952], [8.628, 8.541, 22.769], [4.522, 3.288, 22.342], [1.924, 1.98, 15.04], [7.186, 1.54, 21.244], [3.375, 1.54, 22.765], [4.315, 4.973, 18.647], [9.814, 9.486, 16.698], [7.187, 5.04, 21.242], [7.255, 0.001, 17.33], [5.417, 6.816, 18.662], [0.281, 10.111, 18.612], [0.519, 10.288, 20.753], [6.944, 5.032, 19.109], [0.52, 6.79, 20.753], [8.629, 5.042, 22.768], [8.163, 8.474, 17.372], [7.184, 8.54, 21.245], [1.938, 5.037, 21.237], [1.66, 1.433, 19.011], [2.713, 5.187, 17.312], [3.341, 8.494, 13.59], [1.684, 5.157, 19.108], [4.519, 10.288, 22.343], [1.567, 6.873, 17.201], [9.6, 1.233, 18.768], [4.351, 1.766, 18.513], [8.178, 4.98, 17.358], [1.936, 1.539, 21.236], [9.773, 6.79, 22.34], [9.586, 8.513, 19.012], [5.817, 5.038, 22.712], [1.543, 10.346, 16.974], [4.52, 6.788, 22.342], [5.772, 3.288, 20.758], [5.55, 10.375, 18.548], [6.522, 3.623, 16.967], [5.324, 1.084, 12.442], [3.375, 8.539, 22.764], [4.41, 8.616, 18.846], [0.568, 1.54, 22.708], [4.054, 6.875, 17.028], [9.672, 4.914, 18.805], [6.701, 6.686, 17.153], [0.146, 3.113, 18.656], [3.047, 10.289, 20.953], [8.296, 10.29, 20.956], [5.816, 8.539, 22.718], [2.875, 3.43, 14.665], [4.986, 8.186, 14.399], [5.618, 3.789, 15.457], [0.153, 5.29, 13.436], [5.59, 5.389, 14.87], [8.96, 3.035, 17.316], [0.633, 9.363, 15.486], [3.348, 9.936, 11.873], [9.835, 9.62, 12.636], [8.99, 7.189, 14.437], [6.051, 7.026, 15.307], [4.12, 10.331, 17.046], [2.399, 8.92, 15.235], [0.333, 7.422, 14.931], [7.651, 8.052, 15.368], [8.123, 1.516, 17.831], [2.368, 6.847, 13.322], [0.512, 1.715, 13.924], [6.878, 1.705, 19.105], [8.673, 5.313, 15.065]]}, "structure_after_r2SCAN": {"cell_angstrom": [10.5, 10.5, 28.0], "elements": "O O O Si O Si Si Si Si O O O Si O O Si O O Si O Si O O Si O Si O Si O Si O O O O O Si O O Si O Si O O O O O O Si O O O O O O O Si O Si Si Si Si O Si O O O O O Si O O O O Hf O Hf Hf O O O O O O O O O Hf Hf O O O Hf O Hf O O O O Hf O Hf O O O Hf O Hf Hf O O O O Hf Hf Hf O Hf Hf O Hf O O O Hf Hf Hf O O O Hf O Hf O O O O O O O O Hf O O O Al O Al O O O Al O Al Ga Ga O O O O Al O Al O O", "tags": "10100111100101111100001100001000111111010101001000010001111010110101010022122122122221112121112222212211211121221221111211112212122111212111122211111111111111111111", "positions_angstrom": [[3.148, 5.6, 9.656], [8.64, 5.703, 7.512], [2.108, 9.825, 9.235], [5.654, 4.928, 6.702], [6.681, 10.021, 8.811], [6.101, 0.974, 9.058], [9.287, 4.509, 13.753], [1.19, 6.307, 14.107], [1.758, 4.893, 9.209], [6.353, 4.644, 8.148], [8.553, 8.902, 7.393], [1.032, 2.208, 12.266], [1.719, 0.686, 8.492], [6.176, 2.812, 14.188], [6.45, 6.307, 11.344], [8.68, 1.065, 10.517], [4.756, 0.694, 9.926], [9.678, 2.311, 10.327], [2.967, 1.622, 5.923], [2.766, 3.223, 5.612], [8.082, 9.222, 8.891], [2.188, 3.916, 7.981], [7.664, 7.939, 9.779], [0.712, 2.582, 10.756], [8.873, 7.211, 5.364], [7.969, 4.474, 8.358], [9.904, 9.843, 5.352], [2.728, 4.519, 6.566], [8.773, 0.512, 12.008], [0.227, 0.651, 5.893], [0.451, 7.987, 6.734], [4.494, 1.259, 5.43], [6.027, 3.668, 11.628], [9.106, 10.264, 9.584], [8.039, 4.592, 9.967], [3.462, 7.149, 9.318], [1.583, 1.694, 9.729], [5.704, 9.043, 11.357], [8.563, 2.838, 5.97], [0.112, 10.557, 14.014], [8.208, 5.837, 5.941], [7.237, 1.655, 9.996], [2.876, 1.287, 7.518], [3.856, 3.336, 13.166], [8.455, 3.114, 7.584], [5.592, 3.574, 5.836], [2.021, 5.185, 15.03], [9.53, 8.482, 6.18], [0.432, 0.506, 7.509], [6.58, 5.996, 5.893], [1.726, 0.815, 5.231], [8.253, 4.672, 12.53], [4.114, 5.325, 6.827], [0.811, 6.047, 8.52], [7.326, 1.817, 5.555], [6.225, 7.684, 10.499], [2.794, 7.892, 10.618], [2.116, 9.348, 10.759], [4.894, 10.489, 11.371], [1.43, 6.865, 7.268], [5.341, 2.756, 12.816], [1.761, 5.754, 6.117], [7.162, 4.808, 11.347], [1.039, 4.138, 10.413], [8.563, 4.352, 5.285], [0.824, 9.448, 11.633], [5.712, 1.647, 7.669], [5.053, 7.444, 9.377], [5.797, 2.002, 6.098], [9.046, 8.214, 12.763], [2.737, 7.598, 7.898], [9.898, 2.016, 5.589], [8.238, 3.529, 20.776], [9.711, 10.528, 22.16], [9.73, 3.043, 14.187], [9.713, 3.528, 22.16], [1.874, 8.778, 21.057], [9.189, 6.955, 17.084], [0.507, 5.276, 22.528], [2.987, 7.028, 20.772], [1.667, 8.826, 18.886], [5.708, 7.03, 20.578], [8.566, 1.78, 22.589], [3.315, 5.278, 22.586], [8.236, 7.031, 20.776], [1.569, 3.554, 17.174], [5.471, 3.602, 18.532], [2.947, 8.804, 17.208], [0.506, 8.779, 22.531], [6.806, 8.753, 18.842], [5.707, 10.528, 20.579], [2.7, 1.743, 17.018], [3.898, 3.607, 16.006], [0.147, 6.981, 18.508], [0.46, 3.528, 20.572], [5.755, 1.778, 22.535], [2.989, 3.528, 20.772], [8.566, 8.78, 22.589], [4.461, 3.527, 22.162], [1.897, 2.133, 14.948], [7.124, 1.78, 21.064], [3.314, 1.779, 22.586], [4.259, 5.192, 18.481], [9.797, 9.658, 16.538], [7.126, 5.279, 21.062], [7.215, 0.228, 17.154], [5.37, 7.035, 18.488], [0.228, 10.328, 18.441], [0.458, 10.527, 20.573], [6.881, 5.271, 18.941], [0.458, 7.029, 20.574], [8.567, 5.281, 22.588], [8.115, 8.702, 17.192], [7.122, 8.78, 21.066], [1.876, 5.277, 21.057], [1.603, 1.651, 18.839], [2.664, 5.399, 17.158], [3.31, 8.591, 13.462], [1.625, 5.385, 18.936], [4.458, 10.528, 22.163], [1.523, 7.095, 17.035], [9.546, 1.449, 18.579], [4.309, 1.982, 18.349], [8.138, 5.2, 17.203], [1.875, 1.779, 21.056], [9.712, 7.029, 22.16], [9.517, 8.747, 18.85], [5.756, 5.278, 22.533], [1.515, 10.534, 16.81], [4.459, 7.027, 22.163], [5.71, 3.528, 20.578], [5.506, 10.603, 18.365], [6.476, 3.856, 16.808], [5.303, 1.138, 12.408], [3.314, 8.778, 22.584], [4.364, 8.843, 18.68], [0.506, 1.779, 22.528], [4.011, 7.087, 16.86], [9.627, 5.139, 18.637], [6.648, 6.898, 16.972], [0.092, 3.335, 18.482], [2.986, 10.529, 20.773], [8.235, 10.529, 20.776], [5.754, 8.778, 22.538], [2.826, 3.587, 14.528], [4.962, 8.367, 14.271], [5.577, 3.982, 15.298], [0.101, 5.416, 13.308], [5.596, 5.561, 14.666], [8.915, 3.264, 17.15], [0.618, 9.5, 15.352], [3.328, 10.026, 11.8], [9.824, 9.727, 12.546], [8.963, 7.329, 14.294], [6.034, 7.197, 15.142], [4.088, 10.549, 16.869], [2.371, 9.068, 15.084], [0.303, 7.566, 14.775], [7.634, 8.232, 15.189], [8.073, 1.746, 17.645], [2.356, 6.937, 13.202], [0.469, 1.832, 13.863], [6.837, 1.941, 18.924], [8.662, 5.469, 14.974]]}, "run_times": ["melt and quench of 2 cells with the learned potential PET-MAD, 64 runs (164 atoms): 2,020 to 6,448 s each on 4 vCPUs (AMD EPYC, Intel Xeon).", "r²SCAN relaxation, 128 runs (164 atoms): 102 to 666 s each on 16 vCPUs (AMD EPYC, Intel Xeon).", "HSE06 single point, 4 runs (164 atoms): 408 to 1,128 s each on 16 vCPUs (AMD EPYC, Intel Xeon)."]}